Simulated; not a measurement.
{"formula": "Ba2Pd4ZnAs3", "space_group": "P-4m2", "property": "optical response and colour of a metal", "method": {"name": "r²SCAN", "program": "dft", "known_error": "In our tests on 21 metals, its reflectance near 633 nm missed the measured one by 4 percentage points in the median, but by 19 to 28 in copper, TiN and AuAl₂, and in an earlier test by 38 in VN."}, "notes": ["The spectrum is that of independent particles, without local fields or spin–orbit coupling. The free electrons' damping isn't calculated, but taken as 0.1 eV. The transitions between bands are smeared by 0.1 eV, and their lifetimes, which would smooth peaks and dips, are left out.", "A reflectance is a flat surface's at normal incidence, and the colour is that of its mirror reflection in daylight. They and ε are means over polarisations. The film is free-standing and has that mean ε, and the sunlight is AM1.5G. The sphere is far smaller than the wavelength, and a value for a range is a mean over photon energy. The dip is the lowest clear local minimum from 390 to 750 nm, and its place is only rough.", "The lowest plasmon is taken as the first energy at which ε₁ rises through zero with an ε₂ under 2, or under 5 if that zero is sharp. The strongest peak of energy loss can lie far higher. Over 8 eV ε₁ often grazes zero, so the plasmon can be many eV wide, and another zero could have counted. Its energy hasn't been tested against measurement."], "values": {"unscreened_plasma_energy_of_free_electrons_eV": 3.78, "least_unscreened_plasma_energy_over_polarisations_eV": 2.31, "polarisation_of_plasmon_and_onset": "across c", "lowest_plasmon_eV": 12.4, "interband_onset_eV": null, "reflectance_percent": {"450 nm": 31, "550 nm": 44, "633 nm": 61, "650 nm": 60}, "permittivity_at_633_nm": {"ε1": -7.1, "ε2": 11}, "dip_in_reflectance": {"wavelength_nm": 410, "reflectance_percent": 29}, "interband_ε2": {"0.5 eV": 59, "0.75 eV": 27, "1 eV": 19, "1.25 eV": 18, "1.5 eV": 18, "2 eV": 9.1, "3 eV": 6.6, "5 eV": 6.3}, "plasmonic_quality_−ε1/ε2_at_633_nm": 0.66, "colour_CIELAB": {"L*": 74, "a*": 10, "b*": 20, "C*": 22}, "sunlight_absorbed_by_an_opaque_piece_percent": 46, "daylight_through_a_10_nm_film_percent": 53, "width_of_hyperbolic_range_eV": 0.0, "absorption_of_a_small_sphere_in_water_um2_per_um3": {"400 to 700 nm": 27, "700 to 1350 nm": 7.8}, "mean_interband_ε2_from_800_to_2500_nm": 24}, "structure": {"cell": {"a": 4.518, "c": 10.241}, "sites": [["Ba", "2g", 0, 0.5, 0.2495], ["Pd", "1a", 0, 0, 0], ["Pd", "1b", 0.5, 0.5, 0], ["Pd", "2g", 0, 0.5, 0.6173], ["Zn", "1c", 0.5, 0.5, 0.5], ["As", "1d", 0, 0, 0.5], ["As", "2g", 0, 0.5, 0.8752]], "relaxed_in": "r²SCAN", "starting_structure": "a calculated one from the Alexandria database"}, "ground_state": {"method": "r²SCAN", "program": "dft", "energy_above_hull_meV_per_atom": 68, "magnetic_order": "none"}, "notes_on_the_results": {"notes": ["The free electrons' plasma energy is 3.78 eV (4.3 across c and 2.3 along c). The plasmon is given for light polarised across c, where the crystal conducts best. That polarisation's ε₁ first rises through zero at 2.25 eV, but with an ε₂ of 5.9 that is too damped to count as a plasmon. The lowest zero that is sharp, or has little loss, is the plasmon at 12.40 eV. By axis, the lowest plasmons are: none under 8 eV (a zero at 2.25 eV is too damped) across c and 2.49 eV (a zero at 0.12 eV is too damped) along c.", "Up to 8 eV, the mean ε₂ of the transitions between bands has local peaks of 7.9 at 3.4 eV and 6.1 at 7.6 eV. For light polarised across c, the ε₂ of the transitions between bands is already over 1 at 0.3 eV, the lowest energy that is looked at, so no onset is given. A clear window, in which it stays under 1 just above the plasmon, is looked for only where the plasmon lies under 5 eV.", "At 633 nm, by axis, ε is −5.8 + 11i across c and −9.6 + 9.6i along c. Depending on the polarisation, it reflects 57% across c and 68% along c, a contrast of 10 points by the unrounded values.", "Between 0.5 and 5 eV, a small sphere of it in water absorbs with its most prominent peak at 2.34 eV, where its cross-section for each volume is 45 μm² per μm³ and ε is −3.1 + 2.8i for the polarisation that absorbs most. By 5 eV that cross-section has risen further, to 57. The sphere's plasmon needs ε₁ near −3.5 and a small ε₂.", "From 2.26 eV to 2.48 eV, ε₁ is negative for one polarisation and positive for another. But to count as hyperbolic it has to be larger in size than ε₂ in both, and no such range is 0.05 eV wide. Within that stretch it comes nearest at 2.40 eV, where ε is 2.5 + 7.3i across c and −1.9 + 2.4i along c."]}, "run_times": {"this_property": ["r²SCAN single point with independent-particle optics (10 atoms, 294 k-points, 147-point k-mesh for the optics, 167 bands, k·p interpolation between the k-points): 1.9 min on 4 vCPUs (AMD EPYC)."]}}